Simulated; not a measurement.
{"formula": "Zn4B6O13", "space_group": "I-43m", "property": "point defect", "of": {"defect": "N on O's site", "site": ["O", "2a", 0, 0, 0]}, "method": {"name": "HSE06 supercell at one k-point, with the atoms held where r²SCAN left them after a search in PBEsol, and corrected for its size", "program": "VASP 6.6.1, with our DFT code for the band gap and the permittivities, and pydefect 0.10.1 for the correction", "known_error": "Only two deep acceptors' levels were checked, which were 0.06 and 0.13 eV deeper than measured; it binds localised holes less deeply than our study in r²SCAN, by up to 2 eV in the widest gaps."}, "notes": ["Only the nearest neighbours are listed, so longer bonds may be left out.", "The remaining notes are on the crystal's structure and ground state.", "The gap in r²SCAN is typically 20 to 30% too narrow, by our tests."], "caution": "Some of these results are doubtful; see the notes after them.", "values": {"host_band_gap_eV": 5.48, "stable_charges": [0, -1], "further_charges_may_be_stable": true, "transition_levels": [{"charges": "0/-1", "above_valence_band_eV": 1.58, "below_conduction_band_eV": 3.9}]}, "structure": {"cell": {"a": 7.462}, "sites": [["Zn", "8c", 0.1527, 0.1527, 0.1527], ["B", "12d", 0.25, 0.5, 0], ["O", "2a", 0, 0, 0], ["O", "24g", 0.14, 0.14, 0.4151]], "relaxed_in": "r²SCAN", "starting_structure": "a measured one from the Crystallography Open Database"}, "ground_state": {"method": "r²SCAN", "program": "our DFT code", "energy_above_hull_meV_per_atom": 0, "magnetic_order": "none"}, "notes_on_the_results": {"notes": ["Charges from +1 to −1 were calculated, in a supercell of 92 atoms whose images lie 10.6 Å apart. There, at one mean-value k-point, away from Γ, VASP relaxed ten defect structures with PBEsol, and then, with r²SCAN, the best at each charge that the defect held. A relaxation stops, often at its first step in the second functional, once it is predicted to gain under 4 meV more in the first or 8 meV in the second, and that gain is counted. One that runs out of steps may have up to 50 meV left. The size correction (after Kumagai and Oba) uses a static permittivity of 7.3. Of two sites it is on the one that is lowest at a charge of −1, by 1.46 eV in PBEsol. Its other charges were started only there, and on another site its levels may differ.", "VASP then ran HSE06 on three of the defect's structures and on the perfect cell, with the atoms held. Those are the states that were stable in r²SCAN or might become so, and the hybrid hasn't tested any other charge. The valence-band top is the perfect cell's highest level, moved by r²SCAN's step from its k-point to the true top, and the gap of 5.5 eV is HSE06's by our DFT code.", "As the Fermi level rises through the gap, the defect's charge goes from 0 to −1. (0/−1) lies 1.58 eV above the valence-band top and 3.90 eV below the conduction-band bottom. No positive state was found to be stable in the gap (but no starting structure put a second hole into the first one's distortion).", "Counting from the valence-band top, the study from r²SCAN's energies, in the same gap, has (0/−1) at 2.02 eV. That study's energy at a charge of 0 isn't plain r²SCAN's, whose self-interaction tends to spread a carrier. The trapped hole's energy is taken from its orbital, as calculated in the same structure without that carrier.", "At a charge of −1, it has 4 Zn at 1.89 Å, where O had 4 Zn at 1.97 Å. At a charge of 0, with one unpaired electron and 57% of the atoms' spin on one N, it has 4 Zn at 1.93 to 2.00 Å, where O had 4 Zn at 1.97 Å.", "With self-interaction taken out, the study in r²SCAN traps a hole 2.02 eV from the valence-band top, at a charge of 0. Methods can differ by half an eV or more on such a carrier, even on one structure.", "At a charge of +1, r²SCAN's own state would be stable. It is left out, since this method can't put a further hole's energy on the same footing as the trapped first one's, so the defect may well turn positive.", "HSE06 often makes so wide a gap too narrow, by a few tenths of an eV or, in the widest, by over 2 eV, so levels may lie further from one edge or both than is given, and one just inside the true gap may be missed."]}, "run_times": {"this_property": ["Our DFT code, r²SCAN single point (23 atoms, 4×4×4 k-mesh): 10 s on 4 vCPUs (AMD EPYC).", "Our DFT code, HSE06 single point with band energies (23 atoms, 3×3×3 k-mesh, bands at 1 k-point): 18 s on 16 vCPUs (AMD EPYC).", "Our DFT code, r²SCAN single point with band energies (23 atoms, 5×5×5 k-mesh, bands at 4 k-points): 12 s on 4 vCPUs (AMD EPYC).", "Our DFT code, r²SCAN DFPT Γ-point phonons, permittivity and Born charges with their ground state (23 atoms, 4×4×4 k-mesh, further k-points of its own for the field's response): 81 s on 4 vCPUs (AMD EPYC 9R45).", "pydefect, finite-size charge corrections, 16 runs: 2 to 3 s each on 4 vCPUs (AMD EPYC), summing to 33 s.", "Its runs, timed or not, include those on the perfect crystal, and the semilocal search for the defect's structures."]}}